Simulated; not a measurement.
{"formula": "K4LiNp3O12", "space_group": "I4/mmm", "property": "Mössbauer parameters", "of": {"nucleus": "237Np"}, "method": {"name": "r²SCAN", "program": "dft", "known_error": "In our tests its isomer shifts missed 6 measured ones by 6 mm/s on average, of a range of 92."}, "notes": ["The parameters are for atoms at rest. They are calculated with harder PAW data than usual. Velocities are for the γ ray of 59.54 keV. They are calculated without the U, on the structure and in the magnetic order that r²SCAN+U gave. The coupling is eQVzz, for the ground level's tabulated quadrupole moment Q of +3886 mb (Stone, IAEA, INDC(NDS)-0833, 2021). A site's number counts its element's sites in the structure's order.", "The isomer shift is against NpAl₂, from the density at the nucleus by a straight line that is fitted to the measured shifts of 6 sites. So few sites, of which only one is in a metal, make the known error itself unsure. The one of Np(VI) was missed by 16 mm/s when it was left out of the fit. We haven't compared this nucleus's calculated couplings with measured ones.", "Spin–orbit coupling is left out, which can move the gradients at and beside Np. In our tests it moved some heavy elements' by next to nothing, and Bi's in Bi₂Se₃ by over half.", "The gradients are those of the magnetic state, whose order, uneven filling of the orbitals or slight distortion can give a site a gradient or an asymmetry that the structure's symmetry forbids.", "The remaining notes are on the crystal's structure and ground state.", "The ground state's moments on neptunium are the spins alone, without the orbital moments that spin–orbit coupling brings. The real moments on neptunium, and their order, may be quite different, or they may vanish.", "With spin–orbit coupling a gap in r²SCAN+U is usually too narrow, so it needn't be nearer the real one than the gap without.", "r²SCAN+U can choose the wrong magnetic order, or give one to a crystal that really has none.", "With a U, an order of the f orbitals can distort a crystal far more than it really does."], "caution": "The crystal's structure or ground state is in some doubt; see the notes after the results.", "values": {"sites": {"Np1": {"isomer_shift_mm_per_s": -83, "quadrupole_coupling_mm_per_s": null}, "Np2": {"isomer_shift_mm_per_s": -59, "quadrupole_coupling_mm_per_s": null}}, "mean_isomer_shift_mm_per_s": -67}, "structure": {"cell": {"a": 8.508, "c": 8.501}, "sites": [["K", "8f", 0.25, 0.25, 0.25], ["Li", "2a", 0, 0, 0], ["Np", "2b", 0, 0, 0.5], ["Np", "4c", 0, 0.5, 0], ["O", "4d", 0, 0.5, 0.25], ["O", "4e", 0, 0, 0.2789], ["O", "8i", 0.2787, 0, 0], ["O", "8j", 0.2566, 0.5, 0]], "relaxed_in": "r²SCAN+U (U = 1 eV on Np)", "starting_structure": "a calculated one from the Alexandria database"}, "ground_state": {"method": "r²SCAN+U", "program": "dft", "energy_above_hull_meV_per_atom": 10, "magnetic_order": "antiferromagnetic"}, "notes_on_the_results": {"notes": ["At Np1 the calculation gives a quadrupole coupling eQVzz of +160.41 mm/s, from Vzz = +82.0 along c (towards a neighbouring O) and η = 0, with Vzz in 10²¹ V/m².", "At Np2 the calculation gives a quadrupole coupling eQVzz of +126.96 mm/s, from Vzz = +64.9 at right angles to c (towards a neighbouring O) and η = 0.10, with Vzz in 10²¹ V/m².", "No quadrupole coupling is given as a value, since the f shell may be partly filled, and this calculation can't be relied on for which of its orbitals are filled.", "No hyperfine field is given, since at Np it usually comes mostly from the 5f electrons' orbital moment, which needs spin–orbit coupling.", "The remaining notes are on the crystal's structure and ground state.", "The crystal's relaxation began in space group Im-3m with 20 atoms in the primitive cell, and didn't keep that symmetry.", "The electrons with a U may settle in several states, and this is the lowest that a search found in this cell."]}, "run_times": {"this_property": ["r²SCAN single point (20 atoms, 3×3×3 k-mesh, spin-polarised): 21 s on 4 vCPUs (AMD EPYC).", "r²SCAN single point (20 atoms, 5×5×5 k-mesh, spin-polarised): 38 s on 16 vCPUs (Intel Xeon).", "r²SCAN single point with electric field gradients (20 atoms, 5×5×5 k-mesh, spin-polarised, 800 eV cutoff): 98 s on 16 vCPUs (Intel Xeon).", "Together these used 38 vCPU-minutes."]}}